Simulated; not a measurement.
{"title": "CBr₄(g) → CBr₃* + Br*, at two bonded surface atoms (bare Ga and bare Sb) on GaSb(110)", "sort": "dissociative adsorption", "process": "epitaxy on GaSb from the vapour, or its doping, pretreatment or contamination", "equation": "CBr₄(g) → CBr₃* + Br*", "surface": "GaSb(110): unreconstructed, and the face of cleavage rather than the usual one of growth. It is clean. The site is two bonded surface atoms (Ga and Sb), which are bare. In the equation, * marks a group on the surface.", "molecules": ["carbon tetrabromide"], "series": [{"series": "dissociative adsorption, as the crystal changes (reaction: CBr₄(g) → CBr₃* + Br*; face: (110); cover of the other sites: none; site: two bonded surface atoms)", "what_changes": "the crystal", "here": "GaSb, at two bonded surface atoms (bare Ga and bare Sb)"}, {"series": "dissociative adsorption, as the reaction changes (crystal: GaSb; face: (110); cover of the other sites: none; at two bonded surface atoms (bare Ga and bare Sb))", "what_changes": "the reaction", "here": "CBr₄(g) → CBr₃* + Br*"}], "method": {"slab": "The slab has 5 atomic layers, and was built at the bulk's r²SCAN+rVV10 lattice constants. Its lowest layer is held, as is the underside's ending of H. The top's reconstruction and cover were chosen, and weren't tested against others. For this record DFT relaxed all but the 24 held atoms of the slab's 72 (Ga₃₀Sb₃₀H₁₂), in a periodic cell of 12.95 by 12.21 Å at 90° (1.58 nm²) that is 30 Å high.", "dft": "Plane-wave PAW DFT in our DFT code, with a cutoff of 510 eV (around which the plane waves fade out), a 2×2 mesh of k-points shifted from Γ by 0.5 and 0.5 of a step, Gaussian smearing of 0.02 eV and a dipole correction. Each gas is one molecule in a box, at the same cutoff. Structures were converged on r²SCAN+rVV10's own forces, to 0.03 eV/Å unless a doubt says otherwise, by our optimiser, in which a learned potential only chooses the next point. Each energy is then a single point with a search for lower electronic states, magnetic ones included. The values in HSE06-D3(BJ), rev-vdW-DF2, RPBE and ωB97M-V are such single points on r²SCAN+rVV10's structures, and not those methods' own minima or saddles. RPBE has no dispersion term, so can put a state that dispersion binds, as it does a large adsorbed molecule, far too high.", "search": "Paths were searched with the potential PET-MAD (PET-MAD-S 1.6, learned from r²SCAN without spin), with D3(BJ) added. From 2 choices of reacting atoms it relaxed 282 poses with the bonds half made, tried to climb from 0 of them to saddles, and drove the bonds from 30 other starts, and found 7 paths, repeats included. The choices were of these sorts: CBr₃ goes to the Ga atom and Br to the Sb atom; CBr₃ goes to the Sb atom and Br to the Ga atom. 2 of the lowest paths were then tried in DFT. A path, or another reaction altogether, may exist.", "zero_point_terms": "They are harmonic, from the vibrations of 11 atoms at and around the reacting bonds, with all the others held. Each is for r²SCAN+rVV10's own states, and needn't suit a method whose value is between others.", "warnings": "The optimiser's points go through the program's interface for dynamics, which can warn of a trajectory's energy whenever the search jumps to an unrelated structure. A real change of electronic state at a given structure shows against its single point, and is then listed as a doubt."}, "known_errors": ["This sort of step missed our check against measurements. Against 3 measured activation energies of hydrides' and HCl's sticking on Si(001) and Ge(001), with zero-point terms added and the lowest of our mechanisms for each, r²SCAN+rVV10 was off by 0.33 eV on average (98% of their mean size), and too low in each. On the same structures the error was 0.26 eV (77%) in HSE06-D3(BJ), 0.21 eV (62%) in rev-vdW-DF2, 0.19 eV (57%) in RPBE. An apparent activation energy of sticking is only a rough measure of the saddle's energy from the gas.", "In 94 random steps of this kind, a second search with two to four times the tries found a path more than 0.1 eV lower, or one with no barrier, in 6, where barriers averaged 1.0 eV. Six slower ones hadn't ended, and neither search can find a mechanism that wasn't among its routes.", "On our structures, mostly of non-metals, VASP's single points repeated 133 of r²SCAN+rVV10's barriers to 0.008 eV on average (1% of their mean size), and 159 reaction energies to 0.012 eV (1%). A finer k-mesh moved such values by under 0.01 eV on average (under 1%), and by 0.17 eV at most.", "Energies are electronic ones, extrapolated to no smearing, with no zero-point, thermal or entropy terms and no spin–orbit coupling. They hold for this slab and coverage, and the slab's size wasn't varied for this case."], "reacting_bonds": {"where_the_product's_search_began": "CBr₃ goes to the Sb atom and Br to the Ga atom", "bonds_to_form": ["C73–Sb4", "Br74–Ga8"], "bonds_to_break": ["C73–Br74"]}, "outcome": "No path for this step was found, so the barrier is unknown. One search ended thus: “The search hadn't ended after 540 DFT calculations.” The product is the lowest that a separate search with the potential found, relaxed by DFT.", "values": [{"quantity": "barrier", "definition": "No path was found.", "eV": null}, {"quantity": "adsorption energy", "definition": "The energy of the adsorbed complex less that of the reactants apart. It's negative where the gas binds, before it reacts. Only places near the reacting sites were searched.", "eV": {"r²SCAN+rVV10": -0.61, "HSE06-D3(BJ)": -0.76, "rev-vdW-DF2": -0.56, "RPBE": 0.18}, "agreement": "The slab's 3 methods with dispersion agree on the sign, and span 0.20 eV, or 33% of r²SCAN+rVV10's value. RPBE, without dispersion, has the opposite sign to r²SCAN+rVV10.", "zero_point_term_to_add_eV": {"r²SCAN+rVV10": 0.0}}, {"quantity": "reaction energy", "definition": "The energy of the surface after the step less that of the reactants apart. It's negative where the step releases energy.", "eV": {"r²SCAN+rVV10": -2.4, "HSE06-D3(BJ)": -2.72, "rev-vdW-DF2": -2.14, "RPBE": -1.02}, "agreement": "The slab's 3 methods with dispersion agree on the sign, and span 0.58 eV, or 24% of r²SCAN+rVV10's value. RPBE, without dispersion, has the same sign as r²SCAN+rVV10.", "zero_point_term_to_add_eV": {"r²SCAN+rVV10": 0.0}}], "states": {"about": "All of these are r²SCAN+rVV10's, unless a key names another method. An atom's number is its place in the cell, and a bonded neighbour is any atom within about 1.3 times the sum of the covalent radii, which at a saddle can be a mere contact. Energies count from the surface before the step, with any arriving gas far away. A slab's gap and edges are those of the whole thin slab at its k-points, surface states and underside included, so they aren't the material's own. Those points omit Γ, so they can overstate even the slab's gap, and serve only to compare states. Where a molecule has no bound empty level, its LUMO is a state of its box. The dipole is the whole cell's, and is positive where its positive end is on top.", "in_order": [{"state": "the surface before the step", "is": "a minimum", "bonded_neighbours_Å": {"Sb4": "Ga7 2.63, Ga8 2.63, Ga16 2.67", "Ga8": "Sb20 2.61, Sb5 2.63, Sb4 2.63"}, "bader_charges_e": {"Sb4": -0.29, "Ga8": 0.33}, "gap_eV": {"r²SCAN+rVV10": 1.35, "HSE06-D3(BJ)": 1.69}, "band_edges_from_the_vacuum_eV": {"r²SCAN+rVV10": {"highest_filled": -5.06, "lowest_empty": -3.72}, "HSE06-D3(BJ)": {"highest_filled": -5.2, "lowest_empty": -3.51}}, "dipole_e_Å": 0.03}, {"state": "the arriving gas", "is": "a molecule of CBr₄", "lengths_Å": {"C73–Br74": 1.94}, "bonded_neighbours_Å": {"C73": "Br74 1.94, Br75 1.94, Br77 1.94, Br76 1.94", "Br74": "C73 1.94"}, "bader_charges_e": {"C73": -0.02, "Br74": 0.01}, "homo_lumo_gap_eV": {"r²SCAN+rVV10": 3.76, "HSE06-D3(BJ)": 4.81}}, {"state": "the adsorbed complex", "is": "a minimum off the path, the lowest that was found with the gas whole, which may lie at another site", "energy_eV": -0.61, "lengths_Å": {"C73–Br74": 2.04, "Br74–Sb5": 2.98, "Br76–Ga2": 2.83}, "bonded_neighbours_Å": {"Ga2": "Sb11 2.64, Sb10 2.66, Sb14 2.66, Br76 2.83", "Sb5": "Ga9 2.62, Ga8 2.62, Ga17 2.66, Br74 2.98", "C73": "Br75 1.93, Br77 1.93, Br76 2.01, Br74 2.04", "Br74": "C73 2.04, Sb5 2.98", "Br76": "C73 2.01, Ga2 2.83"}, "bader_charges_e": {"Ga2": 0.41, "Sb5": -0.26, "C73": -0.06, "Br74": -0.09, "Br76": -0.11, "sum over the atoms from the gas": -0.29}, "gap_eV": {"r²SCAN+rVV10": 1.36, "HSE06-D3(BJ)": 1.71}, "dipole_e_Å": -0.07, "other_bonds_since_the_reactants": "Ga2–Br76 and Sb5–Br74 formed"}, {"state": "the surface after the step", "is": "a minimum", "energy_eV": -2.4, "lengths_Å": {"C73–Sb4": 2.24, "Br74–Ga8": 2.35, "C73–Br74": 4.72}, "bonded_neighbours_Å": {"Sb4": "C73 2.24, Ga7 2.65, Ga16 2.66, Ga8 2.75", "Ga8": "Br74 2.35, Sb5 2.63, Sb20 2.65, Sb4 2.75", "C73": "Br77 1.94, Br76 1.97, Br75 1.98, Sb4 2.24", "Br74": "Ga8 2.35"}, "bader_charges_e": {"Sb4": 0.13, "Ga8": 0.63, "C73": -0.27, "Br74": -0.57, "sum over the atoms from the gas": -1.05}, "gap_eV": {"r²SCAN+rVV10": 1.2, "HSE06-D3(BJ)": 1.64}, "band_edges_from_the_vacuum_eV": {"r²SCAN+rVV10": {"highest_filled": -5.25, "lowest_empty": -4.05}, "HSE06-D3(BJ)": {"highest_filled": -5.4, "lowest_empty": -3.76}}, "dipole_e_Å": -0.15}]}, "structures": {"about": "Positions in Å of the reacting groups and the atoms that hold them, with the vacuum along +z. The slab is periodic in its plane, so two bonded atoms may be printed a cell apart. The minima and saddles are r²SCAN+rVV10's.", "the surface before the step": "Sb4 2.16 4.27 16.28; Sb5 6.48 4.27 16.28; Ga7 0.00 5.57 15.53; Ga8 4.32 5.57 15.53; Ga16 2.16 3.00 13.93; Sb20 4.32 7.57 13.85", "the surface after the step": "Sb4 2.19 4.56 15.85; Sb5 6.52 4.24 16.33; Ga7 -0.22 5.63 15.56; Ga8 4.55 5.96 16.02; Ga16 2.17 2.89 13.78; Sb20 4.32 7.51 13.88; C73 2.06 3.22 17.64; Br74 4.34 7.34 17.90; Br75 0.49 2.01 17.64; Br76 3.69 2.12 17.78; Br77 1.93 4.34 19.22"}, "run_times": ["relaxations with the learned potential PET-MAD and D3(BJ) (72 atoms): 19 s on 8 vCPUs (AMD EPYC).", "search for the step's paths with the learned potential PET-MAD and D3(BJ), 2 runs (77 atoms): 3,386 to 3,635 s each on 16 vCPUs (AMD EPYC).", "r²SCAN+rVV10 relaxation in our DFT code, with the learned potential PET-MAD choosing the steps, 8 runs (72 to 77 atoms): 72 to 634 s each on 16 vCPUs (AMD EPYC, Intel Xeon).", "r²SCAN+rVV10 single point in our DFT code, with a search for lower electronic states, 8 runs (72 to 77 atoms): 140 to 608 s each on 16 vCPUs (AMD EPYC, AMD EPYC 9755, Intel Xeon, Intel Xeon Platinum 8375C).", "r²SCAN+rVV10 relaxation of a molecule in our DFT code, with the learned potential PET-MAD choosing the steps (5 atoms): 15 s on 8 vCPUs (AMD EPYC).", "r²SCAN+rVV10 single point of a molecule in our DFT code, with a search for lower electronic states (5 atoms): 13 s on 8 vCPUs (AMD EPYC).", "r²SCAN+rVV10 search for saddles and their ends in our DFT code, with the learned potential PET-MAD choosing the steps, 2 runs (77 atoms): 19,979 to 37,084 s each on 16 vCPUs (AMD EPYC, Intel Xeon).", "search for the lowest product with the learned potential PET-MAD and D3(BJ) (77 atoms): 187 s on 16 vCPUs (AMD EPYC).", "rev-vdW-DF2 single point of a molecule in our DFT code, with a search for lower electronic states (5 atoms): 54 s on 8 vCPUs (Intel Xeon).", "RPBE single point of a molecule in our DFT code, with a search for lower electronic states (5 atoms): 26 s on 8 vCPUs (Intel Xeon).", "HSE06-D3(BJ) single point of a molecule in our DFT code, with a search for lower electronic states (5 atoms): 25 s on 8 vCPUs (AMD EPYC 9755).", "rev-vdW-DF2 single point in our DFT code, with a search for lower electronic states, 4 runs (72 to 77 atoms): 83 to 223 s each on 16 vCPUs (AMD EPYC, Intel Xeon, Intel Xeon 6975P-C).", "RPBE single point in our DFT code, with a search for lower electronic states, 4 runs (72 to 77 atoms): 97 to 215 s each on 16 vCPUs (AMD EPYC, Intel Xeon, Intel Xeon Platinum 8375C).", "HSE06-D3(BJ) single point in our DFT code, with a search for lower electronic states (72 atoms): 1,470 s on 16 vCPUs (Intel Xeon).", "HSE06-D3(BJ) single point in our DFT code, with a search for lower electronic states, 3 runs (77 atoms): 26 to 29 s each on one H100.", "r²SCAN+rVV10 force constants by finite differences in our DFT code, 4 runs (72 to 77 atoms): 582 to 2,918 s each on 16 vCPUs (AMD EPYC, Intel Xeon, Intel Xeon 6975P-C).", "r²SCAN+rVV10 force constants by finite differences in our DFT code (5 atoms): 112 s on 8 vCPUs (AMD EPYC 9755).", "ωB97M-V single point in our DFT code, with a search for lower electronic states, 2 runs (77 atoms): 94 to 99 s each on one H100."]}